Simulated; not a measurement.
{"formula": "DyHg2", "space_group": "P6/mmm", "property": "plasma frequency and Fermi velocity", "method": {"name": "r²SCAN", "program": "Our DFT code and BoltzTraP2 26.3.1", "known_error": "In our tests on 28 metals, its plasma frequencies missed the measured ones by 13% in the median and were mostly too high, most of all in the magnets Fe and FeSn, at 1.7 and 2.6 times the measured."}, "notes": ["BoltzTraP2 interpolated the bands from 240 irreducible k-points. The sums over the Fermi surface are at 300 K, without spin–orbit coupling. The plasma frequency is Drude's, unscreened. All electrons are taken to have one mean free path λ, which isn't calculated. Correlations that make electrons heavier are left out.", "These are the figures of the magnetic order that is given, and can change much with that order.", "The remaining notes are on the crystal's structure and ground state.", "Dy is calculated as trivalent, with its 4f electrons held in the core, so their moment and levels are left out. Its PAW file is pslibrary's, regenerated with an added f projector that was set by agreement with VASP.", "The ground state's values with spin–orbit coupling are our DFT code's without it, plus the changes that VASP finds in r²SCAN, since our DFT code can't add it with our PAW files that hold 4f electrons in the core."], "caution": "The crystal's structure or ground state is in some doubt; see the notes after the results.", "values": {"plasma_frequency_eV": 5.51, "rms_fermi_velocity_1e5_m_per_s": 7.35, "resistivity_times_mean_free_path_1e-16_ohm_m2": 12.6, "lowest_plasma_frequency_eV": 4.77, "highest_plasma_frequency_eV": 6.76, "resistivity_times_mean_free_path_along_best_axis_1e-16_ohm_m2": 8.27, "resistivity_times_mean_free_path_along_worst_axis_1e-16_ohm_m2": 17.1, "spin_polarisation_of_current_percent": 10}, "structure": {"cell": {"a": 4.861, "c": 3.455}, "sites": [["Dy", "1a", 0, 0, 0], ["Hg", "2d", "1/3", "2/3", 0.5]], "relaxed_in": "r²SCAN", "starting_structure": "a measured one from the Crystallography Open Database"}, "ground_state": {"method": "r²SCAN", "program": "our DFT code", "energy_above_hull_meV_per_atom": 13, "magnetic_order_without_4f_moments": "ferromagnetic"}, "notes_on_the_results": {"notes": ["The plasma frequency is 4.77 eV in the ab plane and 6.76 along c, with a root mean square of 5.51.", "The resistivity times λ is 17.1 × 10⁻¹⁶ Ω m² in the ab plane and 8.27 along c, with a harmonic mean of 12.6.", "The mean plasma frequency is 4.08 eV for the majority spin and 3.71 eV for the minority spin, which add in squares. In these sums the two spins have 0.31 and 0.20 states per eV and atom, with root-mean-square velocities of 6.99 and 7.86 × 10⁵ m/s. With one relaxation time, the current's spin polarisation is 10%, in favour of the majority spin.", "The remaining notes are on the crystal's structure and ground state.", "Learned potentials relaxed some other structures of this formula and put them higher, and DFT didn't calculate them, so one may still be lower.", "DFT often gives a metal weak moments, outside its 4f shells, that the real one lacks, so this one's may not be real."]}, "run_times": {"this_property": ["Our DFT code, r²SCAN single point with band energies, 2 runs (3 atoms, 3,724 k-points, spin-polarised): 34 s (bands at 112 k-points) and 54 s (bands at 240 k-points) on 4 vCPUs.", "Our DFT code, r²SCAN single point with band energies (3 atoms, 3,724 k-points, bands at 320 k-points, spin-polarised): 14 s on 16 vCPUs (AMD EPYC).", "BoltzTraP2, band interpolation and Boltzmann transport, 2 runs (3 atoms, 8 bands): 15 s (112 irreducible k-points) and 19 s (240 irreducible k-points) on 4 vCPUs (AMD EPYC).", "Together these used 12 vCPU-minutes."]}}